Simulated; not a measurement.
{"formula": "SrIrZnSn", "space_group": "R3m", "property": "relaxed structure and formation energy", "method": {"name": "r²SCAN", "program": "our DFT code", "known_error": "On alloys and other crystals with few anions or none in our tests, it missed measured formation enthalpies by 0.05 eV per atom and volumes by 1.5% on average. Its competing phases and elements may have used any of our builds. Put on one zero, their energies agreed within 0.13 meV per atom in nine of ten, but about one magnetic run in fifty ended in another state."}, "notes": ["A learned potential took the relaxation's first steps, and DFT finished it. No distortion of lower symmetry was looked for, except any that an order of spins or orbitals brings, so the crystal may be unstable against one.", "The values with spin–orbit coupling rest on a further run, with no atom moved. All the others leave it out. In our tests on six compounds, our DFT code and VASP differed by 0.01 eV per atom on average in the coupling's effect on the formation energy.", "The hull is built from a list of measured and predicted phases of these elements, in the same method. Most of those were relaxed by a learned potential and then loosely by DFT, which in a few left the potential's cell as it was.", "In our tests the cohesive energies of 22 transition metals missed by 0.4 eV per atom on average, and a compound carries its elements' errors in proportion.", "The states at the Fermi level are averaged over about 0.1 eV.", "The formation energy is relative to fcc Sr (ferromagnetic in r²SCAN, unlike the real metal; the moments lower that metal by about 8 meV per Sr atom), fcc Ir, hcp Zn and grey Sn.", "Our list of phases has no other structure of this formula, so none was compared.", "r²SCAN puts grey tin, the reference for Sn, about 0.1 eV per atom too far below white tin, the metal (against the real difference in Mehl et al., arXiv:2010.07168). So a metal's formation energy can be about 0.1 eV too high for each Sn atom, as our fit to measured intermetallics also finds, with a wide scatter. That changes its energy above the hull only where elemental Sn is a competing phase."], "structure": {"cell": {"a": 4.437, "c": 16.996}, "sites": [["Sr", "3a", 0, 0, 0], ["Ir", "3a", 0, 0, 0.1928], ["Zn", "3a", 0, 0, 0.5432], ["Sn", "3a", 0, 0, 0.8043]], "relaxed_in": "r²SCAN", "before_relaxation": {"source": "a calculated one from the Alexandria database", "space_group": "R3m", "cell": {"a": 4.479, "c": 17.018}, "sites": [["Sr", "3a", 0, 0, 0], ["Ir", "3a", 0, 0, 0.1928], ["Zn", "3a", 0, 0, 0.545], ["Sn", "3a", 0, 0, 0.8036]]}}, "values": {"formation_energy_eV_per_atom": -0.46, "energy_above_hull_meV_per_atom": 78, "cohesive_energy_eV_per_atom": 3.87, "band_gap_eV": 0.0, "states_at_fermi_level_per_eV_per_atom": 0.25, "unenhanced_sommerfeld_coefficient_mJ_per_K2_per_mol_of_atoms": 0.59, "density_g_per_cm3": 7.98, "volume_Å3_per_atom": 24.14, "magnetic_order": "none", "formation_energy_with_spin_orbit_eV_per_atom": -0.449, "band_gap_with_spin_orbit_eV": 0.0, "states_at_fermi_level_with_spin_orbit_per_eV_per_atom": 0.27, "dimensions_of_bonding": 3, "is_polar": true, "nearest_neighbours_Å": {"Ir–Zn": 2.58, "Ir–Sn": 2.73, "Sr–Ir": 3.28}, "neighbours": {"Sr": "4 Ir (1 at 3.28 and 3 at 3.50 Å), 3 Zn at 3.31 Å and 4 Sn (1 at 3.33 and 3 at 3.47 Å)", "Ir": "3 Zn at 2.58 Å, 3 Sn at 2.73 Å and 4 Sr (1 at 3.28 and 3 at 3.50 Å)", "Zn": "3 Ir at 2.58 Å, 3 Sn at 2.84 Å and 3 Sr at 3.31 Å", "Sn": "3 Ir at 2.73 Å, 3 Zn at 2.84 Å and 4 Sr (1 at 3.33 and 3 at 3.47 Å)"}, "lowest_mixture_of_other_formulas": [{"formula": "Sr3Ir4Sn4", "space_group": "I-43m", "share_of_atoms": 0.327, "formation_energy_eV_per_atom": -0.583, "structure_is_from": "the Materials Project"}, {"formula": "SrSn", "space_group": "Cmcm", "share_of_atoms": 0.262, "formation_energy_eV_per_atom": -0.795, "structure_is_from": "the Materials Project"}, {"formula": "Ir4Zn9", "space_group": "I4/mmm", "share_of_atoms": 0.232, "formation_energy_eV_per_atom": -0.305, "structure_is_from": "our own calculations"}, {"formula": "SrIr2Zn3", "space_group": "P6/mmm", "share_of_atoms": 0.179, "formation_energy_eV_per_atom": -0.383, "structure_is_by_analogy": true}], "energy_above_that_mixture_meV_per_atom": 78}, "notes_on_the_results": {"notes": ["No lower state came from starting with parallel or opposed spins."]}, "run_times": {"relaxation_and_ground_state": ["The learned potential PET-MAD, first guess at the structure, which DFT may not use (4 atoms): 13 s on 4 vCPUs (AMD EPYC).", "Our DFT code, r²SCAN single point, 8 runs: from 6 s (4 atoms, 320 k-points, light settings) to 25 s (8 atoms, 160 k-points, spin-polarised, light settings) on 4 vCPUs (AMD EPYC), summing to 90 s.", "Our DFT code, r²SCAN single point (8 atoms, 200 k-points, spin-polarised, light settings): 11 s on 16 vCPUs (AMD EPYC).", "Our DFT code, r²SCAN relaxation (4 atoms, 500 k-points, 6 steps): 17 s on 4 vCPUs (AMD EPYC).", "Our DFT code, r²SCAN relaxation (4 atoms, 2,560 k-points, 5 steps): 20 s on 16 vCPUs (AMD EPYC).", "Our DFT code, r²SCAN single point with band energies (4 atoms, 500 k-points, bands at 264 k-points): 21 s on 4 vCPUs (AMD EPYC).", "Our DFT code, r²SCAN single point with density of states (4 atoms, 1,600 k-points): 27 s on 4 vCPUs (AMD EPYC).", "Our DFT code, r²SCAN+SOC single point with density of states (4 atoms, 1,600 k-points): 22 s on 16 vCPUs (AMD EPYC).", "Together these used 25 vCPU-minutes."]}}